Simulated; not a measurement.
{"formula": "YIn8", "space_group": "I4/mmm", "property": "orbital make-up of the electronic states", "method": {"name": "r²SCAN, with Löwdin's projections of the states", "program": "our DFT code", "known_error": "In our tests on 61 crystals, our DFT code and VASP agreed within 0.05 eV on a centre and 1 point on a share nine times in ten, but another choice of orbitals often changes a share by 10 to 60% of itself, and typically moves a centre by 0.1 eV, or by 0.3 for an early metal's d and 0.7 for a metal's p."}, "notes": ["Our DFT code projects the states on free atoms' orbitals, made orthogonal by Löwdin's method, and our own script averages over energy, so counts and shares are approximate.", "A shell's centre is the mean energy of the middle 80% of its filled states, over all its element's atoms, and its marks are the means around their 10% and 90% points. Its count includes its share of the bonds, so a formally empty shell has one too.", "Energies are from the Fermi level, and states are counted down to −17 eV. A shell may have gaps between its marks, so its centre is a mean and needn't be a level. Weight in a distant band can pull a mark far out, and the centre too.", "Densities of states are of both spins, and are converged to about 5%, except beside narrow peaks and in dips. Those at the Fermi level are averaged over about 0.1 eV, so beside a steep edge they take in its tail.", "The rest of the states lies in shells that aren't named, such as most elements' outer s, or in no orbital, as between the atoms. Most metals' empty p shells aren't projected on, so their neighbours' counts and shares take in part of that weight.", "The d shell of Y is wide enough to take in part of the neighbours' states, so its weight in the filled states and at the Fermi level can be too high.", "These states are calculated without spin–orbit coupling, which would split In 5p."], "values": {"filled_shells": {"Y 4d": {"electrons_per_atom": 2.2, "centre_eV": -2.35, "lower_mark_eV": -5.8, "upper_mark_eV": -0.3}, "In 5s": {"electrons_per_atom": 1.2, "centre_eV": -4.89, "lower_mark_eV": -8.6, "upper_mark_eV": -1.2}, "In 5p": {"electrons_per_atom": 1.8, "centre_eV": -3.55, "lower_mark_eV": -7.8, "upper_mark_eV": -0.6}}, "states_at_the_fermi_level_per_eV_per_atom": 0.45, "mean_states_per_eV_per_atom_in_ranges_from_the_fermi_level": {"−1.5 to 0 eV": 0.44, "−0.3 to 0 eV": 0.48, "0 to 0.3 eV": 0.49, "0 to 1.5 eV": 0.63}, "shares_at_the_fermi_level_percent": {"In 5p": 55, "In 5s": 22, "Y 4d": 19, "the rest": 4}, "states_at_the_fermi_level_per_eV_per_atom_of_its_element": {"Y 4d": 0.75, "In 5s": 0.11, "In 5p": 0.28}}, "structure": {"cell": {"a": 10.042, "c": 4.583}, "sites": [["Y", "2a", 0, 0, 0], ["In", "8h", 0.3301, 0.3301, 0], ["In", "8i", 0.3355, 0, 0]], "relaxed_in": "r²SCAN", "starting_structure": "a calculated one from the Alexandria database"}, "ground_state": {"method": "r²SCAN", "program": "our DFT code", "energy_above_hull_meV_per_atom": 92, "magnetic_order": "none"}, "notes_on_the_results": {"notes": ["Within 1.5 eV of the Fermi level the density of states, per eV and atom and averaged over about 0.1 eV, is highest (0.84) at +1.05 eV. Within 1.5 eV of the Fermi level it is lowest (0.38) at −0.70 eV."]}, "run_times": {"this_property": ["Our DFT code, r²SCAN single point with density of states (9 atoms, 9×9×9 k-mesh, 16×16×16 k-mesh for the density of states): 32 s on 16 vCPUs (AMD EPYC)."]}}